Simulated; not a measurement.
{"formula": "Li2CdSiO4", "space_group": "Pmn2_1", "property": "effective masses", "method": {"name": "r²SCAN without spin–orbit coupling or phonons, as the bare bands' conductivity masses, averaged over each edge's carriers at 300 K", "program": "The DFT code and BoltzTraP2 26.3.1", "known_error": "In our tests against HSE06 with spin–orbit coupling, r²SCAN's mean masses were 8% off for the electrons of 12 semiconductors and 13% off for the holes of nine, which were mostly too light."}, "notes": ["A carrier's mass is the harmonic mean over directions.", "The distance to the next band is the least at one k-point, among the states within 0.1 eV of the edge.", "Coordinates of k are in the reciprocal axes of the conventional cell.", "The remaining notes are on the crystal's structure and ground state.", "The gap in r²SCAN is typically 20 to 30% too narrow, by our tests."], "structure": {"cell": {"a": 6.505, "b": 5.323, "c": 5.043}, "sites": [["Li", "4b", 0.2495, 0.1703, 0], ["Cd", "2a", 0, 0.3226, 0.4962], ["Si", "2a", 0, 0.6871, 0.0071], ["O", "2a", 0, 0.3854, 0.9329], ["O", "2a", 0, 0.7112, 0.3305], ["O", "4b", 0.2024, 0.8272, 0.8831]], "relaxed_in": "r²SCAN", "starting_structure": "a calculated one from the Materials Cloud three-dimensional crystals database, as copied in the data set Massive Atomic Diversity"}, "values": {"electron_mass_mₑ": 0.44, "electron_masses_by_direction_mₑ": {"along a": 0.37, "along c": 0.46, "along b": 0.5}, "electron_density_of_states_mass_mₑ": 0.43, "effective_density_of_conduction_states_at_300_K_per_cm3": 7.2e+18, "conduction_bottom_at": "Γ", "distance_to_the_next_conduction_band_eV": 2.2, "hole_mass_mₑ": 2.6, "hole_masses_by_direction_mₑ": {"along c": 1.2, "along a": 4.0, "along b": 16}, "hole_density_of_states_mass_mₑ": 6.8, "effective_density_of_valence_states_at_300_K_per_cm3": 4.4e+20, "valence_top_at": "zone-boundary point k = (0.5, 0, 0.5)", "distance_to_the_next_valence_band_eV": 0.0}, "ground_state": {"method": "r²SCAN", "program": "dft", "energy_above_hull_meV_per_atom": 0, "magnetic_order": "none"}, "notes_on_the_results": {"notes": ["Two bands meet at the valence top."]}, "run_times": {"this_property": ["r²SCAN single point with band energies, 2 runs (16 atoms, 72 k-points): 10 s (bands at 1 k-point) and 21 s (bands at 63 k-points) on 4 vCPUs (AMD EPYC).", "r²SCAN single point with band energies, 5 runs (16 atoms, 72 k-points): from 11 s to 17 s (both of those: bands at 320 k-points) on 16 vCPUs (AMD EPYC), summing to 67 s.", "BoltzTraP2, band interpolation and Boltzmann transport (16 atoms, 7 bands, 749 irreducible k-points): 23 s on 4 vCPUs (AMD EPYC).", "Together these used 21 vCPU-minutes."]}}